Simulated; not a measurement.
{"formula": "Cr3AlC2", "space_group": "P6_3/mmc", "property": "relaxed structure and formation energy", "method": {"name": "r²SCAN", "program": "dft", "known_error": "On magnetic metals in our tests, it missed measured formation enthalpies by 0.08 eV per atom and volumes by 2% on average. Its competing phases and elements may have used one too. Put on one zero, their energies agreed within 0.13 meV per atom in nine of ten, but about one magnetic run in fifty ended in another state."}, "notes": ["A learned potential took the relaxation's first steps, and DFT finished it. No distortion of lower symmetry was looked for, except any that an order of spins or orbitals brings, so the crystal may be unstable against one.", "The hull is built from a list of measured and predicted phases of these elements, in the same method. Most of those were relaxed by a learned potential and then loosely by DFT, which in a few left the potential's cell as it was.", "In our tests the cohesive energies of 22 transition metals missed by 0.4 eV per atom on average, and a compound carries its elements' errors in proportion.", "The states at the Fermi level are averaged over about 0.1 eV.", "A label such as Cr1 counts that element's sites, in the structure's order.", "Our list of phases has no other structure of this formula, so none was compared.", "r²SCAN puts the magnetic metals Cr, Fe and Co too low in energy beside many of their compounds, so one that has been made can seem unstable, most of all where that element is among its competing phases. In our tests, the formation energies of CoSb, Co₂P, Zr₂Co, HfCo₂, FeGe, FeSi and Cr₃Si lay about 0.1 to 0.2 eV per atom above measured ones, but those of Pt's alloys with Cr or Fe (CrPt₃, FePt, FePt₃ and Fe₃Pt) lay about as far below.", "r²SCAN can give a metal moments that are too large, or that the real one lacks, and can choose the wrong order."], "structure": {"cell": {"a": 2.95, "c": 17.325}, "sites": [["Cr", "2a", 0, 0, 0], ["Cr", "4f", "1/3", "2/3", 0.1262], ["Al", "2b", 0, 0, 0.25], ["C", "4f", "1/3", "2/3", 0.5693]], "relaxed_in": "r²SCAN", "before_relaxation": {"source": "a calculated one from the Open Quantum Materials Database", "space_group": "P6_3/mmc", "cell": {"a": 2.869, "c": 17.439}, "sites": [["Cr", "2a", 0, 0, 0], ["Cr", "4f", "1/3", "2/3", 0.1273], ["Al", "2b", 0, 0, 0.25], ["C", "4f", "1/3", "2/3", 0.5698]]}}, "values": {"formation_energy_eV_per_atom": -0.055, "energy_above_hull_meV_per_atom": 34, "cohesive_energy_eV_per_atom": 4.94, "band_gap_eV": 0.0, "states_at_fermi_level_per_eV_per_atom": 0.59, "unenhanced_sommerfeld_coefficient_mJ_per_K2_per_mol_of_atoms": 1.39, "density_g_per_cm3": 5.26, "volume_Å3_per_atom": 10.88, "magnetic_order": "ferrimagnetic", "kind_of_order_is_decided_in_this_method": true, "net_moment_μB_per_formula_unit": 2.33, "dimensions_of_bonding": 3, "is_polar": false, "nearest_neighbours_Å": {"Cr–C": 1.97, "Cr–Al": 2.74}, "neighbours": {"Cr1": "6 C at 2.08 Å and 12 Cr (6 at 2.77 and 6 at 2.95 Å) [CrC₆ octahedron]", "Cr2": "3 C at 1.97 Å, 3 Al at 2.74 Å and 9 Cr (3 at 2.77 and 6 at 2.95 Å)", "Al": "6 Cr at 2.74 Å and 6 Al at 2.95 Å [anticuboctahedron]", "C": "6 Cr (3 at 1.97 and 3 at 2.08 Å) [CCr₆ octahedron, angles 86 to 97°]"}, "lowest_mixture_of_other_formulas": [{"formula": "Cr4Al", "space_group": "I4/m", "share_of_atoms": 0.556, "formation_energy_eV_per_atom": -0.113, "structure_is_from": "Alexandria"}, {"formula": "C", "share_of_atoms": 0.333}, {"formula": "CrAl", "space_group": "Pm-3m", "share_of_atoms": 0.111, "formation_energy_eV_per_atom": -0.232, "structure_is_by_analogy": true}], "energy_above_that_mixture_meV_per_atom": 34}, "notes_on_the_results": {"notes": ["Through its 6 C, Cr1 shares edges with 12 Cr, and corners with 6 Cr (Cr–C–Cr 175°). Through its 3 C, Cr2 shares edges with 3 Cr, and corners with 9 Cr (Cr–C–Cr 97 to 175°). That count leaves out Al.", "The formation energy is relative to antiferromagnetic bcc Cr, fcc Al and graphite."]}, "run_times": {"relaxation_and_ground_state": ["The learned potential PET-OMat, first guess at the structure, which DFT may not use (12 atoms): 8 s on 4 vCPUs (Intel Xeon).", "r²SCAN single point, 10 runs (12 atoms): from 9 s (507 k-points, light settings) to 26 s (507 k-points, spin-polarised, light settings) on 4 vCPUs (AMD EPYC), summing to 2.7 min.", "r²SCAN single point, 19 runs (spin-polarised): from 6 s (12 atoms, 507 k-points, light settings) to 21 s (24 atoms, 336 k-points) on 16 vCPUs, summing to 3.8 min.", "r²SCAN relaxation, 6 runs (spin-polarised): from 14 s (12 atoms, 507 k-points, 6 steps) to 59 s (24 atoms, 168 k-points, 13 steps) on 16 vCPUs, summing to 3.1 min.", "r²SCAN single point with band energies (12 atoms, 867 k-points, bands at 162 k-points, spin-polarised): 21 s on 16 vCPUs (Intel Xeon).", "Together these used 2.1 vCPU-hours."]}}